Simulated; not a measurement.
{"reaction": "Mg(NEt2)2 + NH3 → Mg(NH2)(NEt2) + HNEt2", "what": "Exchange of NEt2 in bis(diethylamido)magnesium with NH3, in the gas", "ligands": {"NEt2": "diethylamido", "NH2": "amido"}, "about": "Each species is calculated as one uncharged molecule in vacuum, in its lowest form found, whatever its form in a real solid, liquid or vapour. Molecules are chosen to fill series, and some have never been made.", "series": ["Exchange of NEt2 in M(NEt2)2 with NH3, in the gas", "Exchange of X in MgX2 with NH3, in the gas"], "method": {"program": "The DFT code, in Gaussian basis sets, with all electrons and scalar relativity (X2C).", "structures": "Shapes, conformers and spins were searched with the learned potential OrbMol-v2. The lowest few of each spin were then relaxed in PBE0-D3(BJ), which also gave the harmonic vibrations. That used x2c-TZVPPall on C and H, and the energies' basis on other atoms.", "energies": "Single points on those structures, each with a search for lower electronic states, in x2c-TZVPPall (quadruple zeta from K on) with added diffuse functions, and with no counterpoise correction. Open shells are unrestricted, and so is a singlet where that lowers it. Each species has the spin that is lowest in ωB97M-V, which is the main method. ωB97M(2) is a double hybrid.", "CCSD(T)": "On restricted Hartree–Fock orbitals, in x2c-TZVPPall, plus MP2's change on going to x2c-QZVPPall with added diffuse functions. Hf to Hg instead have cc-pwCVTZ-PP and cc-pwCVQZ-PP, with core potentials. The valence is correlated, with any shells just under it, and the rest is frozen. It isn't extrapolated to a complete basis.", "thermal_terms": "An ideal gas at 1 bar, of rigid rotors with PBE0-D3(BJ)'s unscaled harmonic vibrations. The entropy of modes under about 100 cm⁻¹ is damped by Grimme's formula. Only one conformer counts, so entropies and free energies of floppy molecules are rough. All the methods share these terms, and the spin–orbit shift.", "charges_and_bond_orders": "Intrinsic charges and spin populations come from the DFT code's own form of intrinsic atomic orbitals, and bond orders are Wiberg–Mayer indices in similar orbitals.", "spin_orbit_coupling": "Only degenerate radicals' first-order lowering is counted, from their PBE0 orbitals, or for a free atom from the DFT code's built-in PBE atom."}, "check_against_measurements": "This reaction counts as unchecked, as the check had too few cases like it. On 30 measured exchange enthalpies (nearly all the mean, per ligand, of replacing all of a centre's halides, methyls or hydrides with HF or water), ωB97M-V is off by a mean of 5 kJ/mol (11%), and passes the marks that were set beforehand.", "check_of_the_search": "Of 139 random reactions that were searched again, with 2.5 times the effort and other random starts, 0 of 263 species and 2 of 32 saddles came out over 4 kJ/mol lower. The largest fall in a barrier was 41 kJ/mol (13%). The reaction enthalpies moved by a mean of 0.1 kJ/mol (0.04%). That leaves out 1 whose repeat hadn't ended.", "products_less_reactants": {"enthalpy_at_298_K_kJ_per_mol": {"ωB97M-V": 3.1, "PBE0-D3(BJ)": 7.9, "r²SCAN-D4": 6.5, "ωB97M(2)": 3.7, "CCSD(T)": 5.3}, "agreement": "The 5 values leave its sign open, as at least one is within 4 kJ/mol of zero. They span 5 kJ/mol.", "its_parts_kJ_per_mol": {"ωB97M-V electronic energy": 1.1, "spin–orbit shift": 0.0, "PBE0-D3(BJ) zero-point energy": 4.6, "heating to 298 K": -2.7}, "PBE0-D3(BJ)_entropy_at_298_K_J_per_mol_K": 38, "ωB97M-V_Gibbs_energy_at_1_bar_kJ_per_mol": {"298 K": -8, "500 K": -18, "700 K": -28}, "D3(BJ)_dispersion's_part_of_PBE0's_value_kJ_per_mol": 10.4}, "barrier": {"path": "One step, in the reactant's spin, in which one molecule of the co-reactant binds to the centre, and passes a hydrogen to the leaving ligand's donor atom. No other mechanism was searched, and one may be faster. Any complex of the two reactants isn't calculated here. Where a Lewis acid meets a base such as NH3 or H2O, the barrier from their complex can be higher by 100 kJ/mol or more.", "search": "It's the lowest found in 48 tries with the learned potential OrbMol-v2, refined in PBE0-D3(BJ). Only the potential's own saddle, which lies close by, was followed downhill to both sides.", "check_against_measurements": "This kind of step is unchecked, as the check had no such case. A check on 9 measured activation energies (of β-hydride elimination from alkyls of B, Al and Ga, and of the decay of SiH4, Si2H6 and GeH4) missed its marks, as only 5 gave a saddle in PBE0. With ωB97M-V added for such saddles, 9 of the same cases give one, and ωB97M-V is off by a mean of 10 kJ/mol (6.3%), and most on Si2H6, whose saddle lies under its products. Its changes between like molecules are 83% off, and too few are clear for a verdict.", "notes": ["The saddle lies below the separate reactants, which first bind to each other.", "In enthalpy the saddle lies below the separate products, so parting those takes more than this barrier."], "from_the_separate_reactants_to_the_saddle_without_tunnelling": {"enthalpy_at_298_K_kJ_per_mol": {"ωB97M-V": -45.7, "PBE0-D3(BJ)": -56.6, "r²SCAN-D4": -60.1, "ωB97M(2)": -44.5, "CCSD(T)": -47.6}, "agreement": "The 5 values agree on its sign. They span 16 kJ/mol, or 34% of ωB97M-V's.", "its_parts_kJ_per_mol": {"ωB97M-V electronic energy": -40.0, "spin–orbit shift": 0.0, "PBE0-D3(BJ) zero-point energy": -0.1, "heating to 298 K": -5.6}, "PBE0-D3(BJ)_entropy_at_298_K_J_per_mol_K": -163, "ωB97M-V_Gibbs_energy_at_1_bar_kJ_per_mol": {"298 K": 3, "500 K": 35, "700 K": 67}, "D3(BJ)_dispersion's_part_of_PBE0's_value_kJ_per_mol": -15.6}, "saddle_in_PBE0-D3(BJ)": {"imaginary_wavenumber_cm⁻¹": 1260, "breaking": [{"bond": "N–H", "length_Å": 1.281, "order": 0.48}, {"bond": "Mg–N", "length_Å": 2.071, "order": 0.2}], "forming": [{"bond": "N–H", "length_Å": 1.355, "order": 0.41}, {"bond": "Mg–N", "length_Å": 2.067, "order": 0.22}], "moving_hydrogen's_intrinsic_charge_e": 0.26, "centre's_intrinsic_charge_e": 1.57, "atoms_Å": "Mg 0.000 0.000 0.000; C 2.984 -0.260 0.752; C 2.442 1.029 1.337; N 1.054 1.230 1.033; C 0.570 2.457 1.599; C -0.896 2.690 1.298; H 4.040 -0.394 0.996; H 2.443 -1.129 1.139; H 2.895 -0.267 -0.340; H 3.056 1.869 0.963; H 2.611 1.015 2.430; H 0.710 2.470 2.696; H 1.148 3.322 1.226; H -1.514 1.882 1.704; H -1.073 2.740 0.219; H -1.250 3.626 1.734; C 0.845 -0.635 -2.995; C 0.912 -1.927 -2.204; N 0.186 -1.826 -0.960; C 0.267 -3.042 -0.186; C -0.466 -2.912 1.136; H 1.405 -0.713 -3.928; H -0.186 -0.377 -3.250; H 1.280 0.199 -2.432; H 1.968 -2.176 -2.012; H 0.520 -2.751 -2.823; H 1.320 -3.300 0.012; H -0.148 -3.896 -0.747; H -0.039 -2.108 1.749; H -0.392 -3.829 1.722; H -1.527 -2.702 0.984; N -1.871 -0.359 -0.804; H -1.063 -1.316 -1.077; H -2.673 -0.628 -0.249; H -2.232 0.132 -1.611"}}, "rates": {"method": "Transition-state theory for this one path, with no tunnelling or recrossing, for a free precursor molecule in 100 Pa of the co-reactant. It's capped where the step or its reverse would outrun the collisions of hard spheres 5 Å across. Where the two bind by over about 90 kJ/mol, most of the precursor can be held as their complex, and reacts more slowly than this. It's the forward rate alone, in the high-pressure limit, so a small molecule at a reactor's pressure can be far slower, and a surface far faster. The rates aren't checked against measurements, and an error of 10 kJ/mol changes one 8-fold at 300 °C. The methods share their entropies, whose error can be tenfold too, and isn't in the spread.", "200 °C": {"log10_of_the_rate_per_s": {"ωB97M-V": 6.6, "PBE0-D3(BJ)": 7.0, "r²SCAN-D4": 7.0, "ωB97M(2)": 6.4, "CCSD(T)": 6.8}, "spread_across_methods_in_powers_of_ten": 0.6, "at the cap that the reactants' meeting sets": ["PBE0-D3(BJ)", "r²SCAN-D4"], "in_ωB97M-V": {"set_by": "the saddle", "ΔH_kJ_per_mol": -45, "log10_of_the_prefactor_of_exp(−ΔH/RT)_per_s": 1.6}}, "300 °C": {"log10_of_the_rate_per_s": {"ωB97M-V": 5.8, "PBE0-D3(BJ)": 6.8, "r²SCAN-D4": 6.9, "ωB97M(2)": 5.7, "CCSD(T)": 6.0}, "spread_across_methods_in_powers_of_ten": 1.3, "at the cap that the reactants' meeting sets": ["r²SCAN-D4"], "in_ωB97M-V": {"set_by": "the saddle", "ΔH_kJ_per_mol": -44, "log10_of_the_prefactor_of_exp(−ΔH/RT)_per_s": 1.7}}, "400 °C": {"log10_of_the_rate_per_s": {"ωB97M-V": 5.3, "PBE0-D3(BJ)": 6.1, "r²SCAN-D4": 6.4, "ωB97M(2)": 5.2, "CCSD(T)": 5.4}, "spread_across_methods_in_powers_of_ten": 1.2, "in_ωB97M-V": {"set_by": "the saddle", "ΔH_kJ_per_mol": -43, "log10_of_the_prefactor_of_exp(−ΔH/RT)_per_s": 1.9}}}, "species": [{"species": "Mg(NEt2)2", "name": "bis(diethylamido)magnesium", "formula": "C8H20MgN2", "spin": "singlet", "starts_relaxed": {"by the learned potential": 72, "by DFT, until clearly higher": 2}, "in_PBE0-D3(BJ)": {"bonds_to_the_centre": [{"ligand": "NEt2", "count": 2, "distances_Å": {"Mg–N": 1.909}, "bond_order": 0.39, "relaxed_force_constant_N_per_m": 251, "ligand's_intrinsic_charge_e": -0.79}], "angles_degrees": {"N–Mg–N": [180]}, "centre's_charge_e": {"intrinsic": 1.58, "Bader": 1.68}, "dipole_moment_D": 0.0, "highest_filled_level_eV": -5.26, "orbital_gap_eV": 4.88, "zero_point_energy_kJ_per_mol": 720.4, "entropy_at_298_K_J_per_mol_K": 525, "strongest_harmonic_infrared_bands_[cm⁻¹,km/mol]": [[1227, 355], [2921, 331], [2925, 544], [3010, 145], [3070, 144]], "atoms_Å": "Mg 0.000 0.000 0.000; C -1.772 1.587 1.885; C -0.408 2.248 1.867; N 0.495 1.547 1.003; C 1.806 2.127 0.965; C 2.714 1.362 0.024; H -2.477 2.116 2.527; H -2.207 1.562 0.879; H -1.701 0.559 2.260; H -0.022 2.291 2.901; H -0.528 3.301 1.555; H 1.769 3.182 0.642; H 2.267 2.144 1.969; H 2.323 1.387 -1.000; H 2.808 0.315 0.336; H 3.721 1.780 -0.006; C -0.185 -0.226 -3.022; C -0.567 -1.569 -2.434; N -0.495 -1.547 -1.003; C -0.831 -2.804 -0.400; C -0.758 -2.722 1.111; H -0.249 -0.220 -4.111; H -0.850 0.565 -2.655; H 0.846 0.036 -2.756; H 0.098 -2.343 -2.858; H -1.582 -1.833 -2.782; H -0.157 -3.609 -0.745; H -1.847 -3.128 -0.689; H 0.250 -2.441 1.439; H -0.997 -3.674 1.587; H -1.469 -1.981 1.495"}}, {"species": "NH3", "name": "ammonia", "formula": "H3N", "smiles": "N", "spin": "singlet"}, {"species": "Mg(NH2)(NEt2)", "name": "amido(diethylamido)magnesium", "formula": "C4H12MgN2", "spin": "singlet", "starts_relaxed": {"by the learned potential": 32, "by DFT, until clearly higher": 1}, "in_PBE0-D3(BJ)": {"bonds_to_the_centre": [{"ligand": "NH2", "count": 1, "distances_Å": {"Mg–N": 1.888}, "bond_order": 0.44, "relaxed_force_constant_N_per_m": 272, "ligand's_intrinsic_charge_e": -0.81}, {"ligand": "NEt2", "count": 1, "distances_Å": {"Mg–N": 1.907}, "bond_order": 0.39, "relaxed_force_constant_N_per_m": 253, "ligand's_intrinsic_charge_e": -0.8}], "angles_degrees": {"N–Mg–N": [180]}, "centre's_charge_e": {"intrinsic": 1.6, "Bader": 1.69}, "dipole_moment_D": 0.24, "highest_filled_level_eV": -5.39, "orbital_gap_eV": 4.69, "zero_point_energy_kJ_per_mol": 423.1, "entropy_at_298_K_J_per_mol_K": 422, "strongest_harmonic_infrared_bands_[cm⁻¹,km/mol]": [[278, 107], [746, 106], [1225, 169], [2924, 162], [2929, 233]], "atoms_Å": "Mg 0.000 0.000 0.000; N -1.190 -1.104 0.965; H -1.016 -2.046 1.280; H -2.122 -0.863 1.269; C 1.881 2.087 1.153; C 2.067 2.077 -0.350; N 1.205 1.113 -0.972; C 1.341 1.071 -2.399; C 0.415 0.038 -3.007; H 0.850 2.348 1.418; H 2.532 2.813 1.643; H 2.113 1.105 1.583; H 3.128 1.870 -0.576; H 1.877 3.093 -0.739; H 1.122 2.055 -2.852; H 2.379 0.837 -2.696; H -0.632 0.269 -2.779; H 0.642 -0.964 -2.625; H 0.505 -0.006 -4.094"}}, {"species": "HNEt2", "name": "diethylamine", "formula": "C4H11N", "smiles": "CCNCC", "spin": "singlet"}], "run_times": ["search over shapes, conformers and spins, with the learned potential OrbMol-v2, 4 runs (4 to 31 atoms): 11 to 329 s each on 4 vCPUs (AMD EPYC).", "PBE0-D3(BJ) relaxations and vibrations, in the DFT code (31 atoms): 196 s on 16 vCPUs (AMD EPYC).", "single points in four functionals, with PBE0's charges and bond orders, in the DFT code, 2 runs (31 to 35 atoms): 127 to 201 s each on 16 vCPUs (AMD EPYC).", "PBE0-D3(BJ) relaxations and vibrations, in the DFT code, 2 runs (4 to 16 atoms): 7 to 40 s each on 4 vCPUs (AMD EPYC).", "single points in four functionals, with PBE0's charges and bond orders, in the DFT code, 2 runs (4 to 16 atoms): 15 to 66 s each on 4 vCPUs (AMD EPYC).", "PBE0-D3(BJ) relaxations and vibrations, in the DFT code (19 atoms): 94 s on 8 vCPUs (AMD EPYC).", "single points in four functionals, with PBE0's charges and bond orders, in the DFT code (19 atoms): 91 s on 8 vCPUs (AMD EPYC).", "CCSD(T) in a triple-zeta basis, and MP2 in a quadruple-zeta one, in the DFT code, 2 runs (31 to 35 atoms): 51 to 53 s each on one H200.", "CCSD(T) in a triple-zeta basis, and MP2 in a quadruple-zeta one, in the DFT code (4 atoms): 3 s on 4 vCPUs (AMD EPYC).", "CCSD(T) in a triple-zeta basis, and MP2 in a quadruple-zeta one, in the DFT code, 2 runs (16 to 19 atoms): 30 to 235 s each on 16 vCPUs (AMD EPYC, Intel Xeon).", "search for the saddle point, with the learned potential OrbMol-v2 (35 atoms): 1,400 s on 4 vCPUs (AMD EPYC).", "PBE0-D3(BJ) saddle search and vibrations, in the DFT code (35 atoms): 221 s on 16 vCPUs (AMD EPYC)."]}